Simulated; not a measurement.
{"formula": "Cs4NaHg3F12", "space_group": "Im-3m", "property": "band gap", "method": {"name": "HSE06, without phonons or spin–orbit coupling", "program": "dft", "known_error": "In our tests HSE06 and r²SCAN disagreed on which magnets are half-metals, as on Co₂MnSi and Co₂FeSi, and we have no test of one spin's gap against measurement."}, "notes": ["HSE06 exaggerates a metal's splitting of the spins, and can make a half-metal of one that really has no such gap, or no moments.", "The calculation keeps the crystal's symmetry, so it could miss a gap that needs orbitals or charges to order, or atoms to pair.", "The remaining notes are on the crystal's structure and ground state.", "Without a U, r²SCAN can turn an insulating oxide or halide with moments into a metal.", "r²SCAN can give a metal moments that are too large, or that the real one lacks, and can choose the wrong order."], "caution": "The crystal's structure or ground state is in some doubt; see the notes after the results.", "values": {"band_gap_eV": 0.0, "gap_of_one_spin_eV": 4.0, "sizes_of_the_largest_moments_within_atomic_spheres_μB": {"Hg": 0.11}}, "structure": {"cell": {"a": 9.09}, "sites": [["Cs", "8c", 0.25, 0.25, 0.25], ["Na", "2a", 0, 0, 0], ["Hg", "6b", 0, 0.5, 0.5], ["F", "12d", 0.25, 0, 0.5], ["F", "12e", 0.2595, 0, 0]], "relaxed_in": "r²SCAN", "starting_structure": "a calculated one from the Alexandria database"}, "ground_state": {"method": "r²SCAN", "program": "dft", "energy_above_hull_meV_per_atom": 0, "band_gap_eV": 0.0, "band_gap_with_spin_orbit_eV": 0.0, "magnetic_order": "ferromagnetic"}, "notes_on_the_results": {"notes": ["It is a half-metal in HSE06: the majority spin has a gap of 4.00 eV, with the Fermi level about 0.3 eV above the gap's lower edge.", "In r²SCAN it is a half-metal too.", "The remaining notes are on the crystal's structure and ground state.", "The ground state's Fermi level lies about 0.2 eV below a gap of about 2.5 eV, with 1 hole between them for every 20 atoms. A functional without exact exchange, or a high symmetry, can spread out a carrier that the real crystal traps."]}, "run_times": {"this_property": ["HSE06 single point with band energies (20 atoms, 4×4×4 k-mesh, bands at 2 k-points, spin-polarised): 2.4 min on 16 vCPUs (Intel Xeon)."]}}